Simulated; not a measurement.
{"formula": "BeAl2SiN4", "space_group": "I-42m", "property": "point defect", "of": {"defect": "Li on Be's site"}, "method": {"name": "r²SCAN supercell at one k-point, searched from several starting structures in PBEsol, corrected for its size, and set against HSE06's band edges", "program": "VASP 6.6.1, with our DFT code for the band edges and the permittivity, and pydefect 0.10.1 for the correction", "known_error": "Twenty-four acceptors' levels were 0.26 eV from measured ones on average, and mostly too deep, and localised holes were up to 0.8 eV too deep; formation energies were 0.5 eV off for Schottky and Frenkel pairs, nearly all in halides, and a like calculation of neutral oxygen vacancies was 0.8 eV off."}, "notes": ["Charges from +1 to −1 were calculated, in a supercell of 96 atoms whose images lie 9.9 Å apart. There, at one mean-value k-point, away from Γ, VASP relaxed eight defect structures with PBEsol, and then, with r²SCAN, the best at each charge that the defect held. A relaxation stops, often at its first step in the second functional, once it is predicted to gain under 4 meV more in the first or 8 meV in the second, and that gain is counted. One that runs out of steps may have up to 50 meV left. The size correction (after Kumagai and Oba) uses a static permittivity of 8.1 to 8.8 by axis.", "Aligned by the mean electrostatic potential, HSE06's valence-band top lies 0.69 eV below r²SCAN's, and its conduction-band bottom 0.03 eV below r²SCAN's, whose gap is 4.03 eV with the supercell's settings. Unless it is said below, a deep level stays put while those edges move, so its depth changes by that edge's shift.", "The remaining notes are on the crystal's structure and ground state.", "The gap in r²SCAN is typically 20 to 30% too narrow, by our tests."], "caution": "Some of these results are doubtful; see the notes after them.", "values": {"host_band_gap_eV": 4.69, "stable_charges": [0, -1], "further_charges_may_be_stable": true, "transition_levels": [{"charges": "0/-1", "above_valence_band_eV": 1.33, "below_conduction_band_eV": 3.36, "kind": "hole localised at the defect"}], "formation_energy_with_fermi_level_at_valence_band_top_eV": {"0": 2.14, "-1": 3.47}, "formation_energy_with_fermi_level_in_mid_gap_eV": 1.12, "growth_for_these_energies": {"favours_the_defect": "most", "chemical_potentials_from_elements_at_0_K_eV": {"Li": -0.74, "Be": -1.49}, "in_equilibrium_with": ["the phases into which the crystal would decompose, in its place", "N₂ gas at 1000 K and 1 bar", "solid BeSiN₂ from the Materials Project", "solid Li₂SiN₂ from our own calculations", "solid LiSi₂N₃ from the Materials Project"]}, "unpaired_electrons": {"0": 1, "-1": 0}, "capture_of_a_carrier": {"charge_before": 0, "captures": "electron", "zero_phonon_line_eV": 3.36, "relaxation_energy_eV": 0.77, "mean_phonon_energy_meV": 85, "huang_rhys_factor": 9.1, "classical_barrier_to_nonradiative_capture_eV": 2.16, "emission_peak_if_radiative_eV": 2.59, "emission_width_at_300_K_eV": 0.63}}, "structure": {"cell": {"a": 4.22, "c": 8.446}, "sites": [["Be", "2a", 0, 0, 0], ["Al", "4d", 0, 0.5, 0.25], ["Si", "2b", 0, 0, 0.5], ["N", "8i", 0.2435, 0.2435, 0.3831]], "relaxed_in": "r²SCAN", "starting_structure": "a calculated one from the Alexandria database"}, "ground_state": {"method": "r²SCAN", "program": "our DFT code", "energy_above_hull_meV_per_atom": 50, "magnetic_order": "none"}, "notes_on_the_results": {"notes": ["At the level (0/−1) the hole is localised on a single N (one with 2 Al, 1 Li and 1 Si neighbours). Its energy is taken from the orbital that it empties, in the distorted cell with that orbital filled, since r²SCAN would spread it out, and moves with the valence-band top from r²SCAN to HSE06. It isn't known whether the defect can turn positive, since no starting structure put a second hole into the first one's distortion.", "At a charge of −1, it has 4 N at 2.00 Å, where Be had 4 N at 1.82 Å. At a charge of 0 the defect has the localised hole. 63% of its orbital is on one N, with 9% on another N nearby. The first N's bond to Si, of 1.71 Å, lengthens by 0.05 Å, its 2 bonds to Al, of 1.82 Å, lengthen by 0.06 Å, and its bond to Li, of 2.00 Å, lengthens by 0.20 Å.", "These energies put the crystal 50 meV per atom above its competing phases of other formulas, so it is taken as level with them, which narrows the chemical potentials' range or fixes them.", "At a charge of 0 the defect can capture an electron from the conduction-band bottom, which frees 3.36 eV. The atoms then move, by 1.0 amu^½ Å in mass-weighted distance, and give 0.77 eV to phonons, so the emission peaks at 2.59 eV. Of that relaxation, 0.22 eV is the correction for the cell's size, mostly for the ions' polarisation beyond it. The motion and its forces are only those within the cell. By the forces that set off that motion, the phonons' mean energy is 85 meV, and so the Huang–Rhys factor is 9.1. That makes the band 0.60 eV wide at half its height in the cold, and 0.63 eV at 300 K. The two states' parabolas cross 2.2 eV up, which is the classical barrier to capture without light. Any error in HSE06's gap passes into these energies. Stiff modes rule the phonons' mean energy, so the Huang–Rhys factor is a lower bound. In our tests in GaN, this method's emission peaks were 0.15 to 0.9 eV too low.", "By this method a hole also traps itself in the perfect crystal, by 0.34 eV, so no more than the rest of its depth binds it to the defect.", "N₂ is taken as no richer than at 1000 K and 1 bar, and all else is at 0 K. With the Fermi level less than 1.22 eV below the conduction-band bottom its energy is below zero, so it would form until it had pushed the Fermi level back. No growth is in equilibrium with so unstable a crystal. Its own atoms' chemical potentials are on average 0.05 eV higher than those that are used, and one element's may be many times that, which would shift the formation energies, but not the levels.", "Only the nearest neighbours are listed, so longer bonds may be left out. HSE06 often makes so wide a gap too narrow, by a few tenths of an eV or, in the widest, by over 2 eV, so levels may lie further from one edge or both than is given, and one just inside the true gap may be missed. The edges' error also passes into the formation energies of charged states, and of those with a shallow or localised carrier."]}, "run_times": {"this_property": ["Our DFT code, r²SCAN single point (8 atoms, 128 k-points): 5 s on 4 vCPUs (Intel Xeon 6975P-C).", "Our DFT code, HSE06 single point with band energies (8 atoms, 75 k-points, bands at 1 k-point): 6 s on 16 vCPUs (Intel Xeon Platinum 8488C).", "Our DFT code, r²SCAN single point with band energies (8 atoms, 245 k-points, bands at 4 k-points): 7 s on 4 vCPUs (Intel Xeon Platinum 8259CL).", "Our DFT code, r²SCAN DFPT Γ-point phonons, permittivity and Born charges with their ground state (8 atoms, 128 k-points, further k-points of its own for the field's response): 20 s on 4 vCPUs (Intel Xeon Platinum 8124M).", "pydefect, finite-size charge corrections, 12 runs: 1 to 3 s each on 4 vCPUs (AMD EPYC), summing to 26 s.", "Its runs, timed or not, include those on the perfect crystal, and any on an element, but not those behind its hull of competing phases."]}}